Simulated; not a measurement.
{"formula": "Cr2Ti4O11", "space_group": "P-1", "property": "dielectric response", "method": {"name": "r²SCAN+U (U = 1 eV on Cr and 1.4 eV on Ti) finite displacements for the vibrations and the Born charges, by forces and Berry phases, and HSE06 perturbation theory for the electronic permittivity, at 0 K, in its magnetic order", "program": "dft", "known_error": "In our tests of this method on magnetic insulators in which HSE06 gave a value, most of them with a U, the electronic permittivity was typically 5% from the measured one (12 crystals, whose mean errors reached 10%), and the static one typically 7% (15, many measured at room temperature, whose mean errors reached 21%)."}, "notes": ["Perturbation theory here doesn't take r²SCAN with spin, so the electronic permittivity is HSE06's, on the same structure.", "The indices and the reflectance, at normal incidence, hold well below the gap and above the vibrations, and the polarisability is by Clausius and Mossotti's relation. A single permittivity is a mean over directions, and the single index and the reflectance follow from the mean electronic permittivity. The principal indices are listed lowest first, and the birefringence is their spread.", "Tensors have x along a and y in the plane of a and b, and a Born tensor is that of the atom at its site's listed position, with a row for each direction of the field. An element's sites are numbered in the structure's order.", "The listed frequencies are harmonic, at Γ and transverse, with each degenerate set given once. Stability away from Γ wasn't calculated.", "The remaining notes are on the crystal's structure and ground state.", "In our tests on oxides, the gap in r²SCAN with a U missed measured ones by 0.5 eV on average, and was about as often too wide as too narrow.", "r²SCAN+U can choose the wrong magnetic order, or give one to a crystal that really has none."], "values": {"static_permittivity": 48.1, "electronic_permittivity": 5.68, "ionic_permittivity": 42.5, "refractive_index": 2.38, "principal_refractive_indices": [2.312, 2.359, 2.477], "birefringence": 0.166, "reflectance_below_the_gap": 0.167, "electronic_polarisability_Å3_per_formula_unit": 25.5, "static_permittivity_tensor": [[50.8, 6.3, 6.8], [6.3, 62.6, 1.8], [6.8, 1.8, 31.0]], "electronic_permittivity_tensor": [[5.64, 0.3, 0.2], [0.3, 5.64, 0.18], [0.2, 0.18, 5.76]], "born_charges_e": [{"site": "Cr1", "mean": 3.26, "tensor": [[3.31, 0.1, 0.02], [-0.03, 3.28, 0.09], [-0.05, -0.04, 3.19]]}, {"site": "Cr2", "mean": 3.17, "tensor": [[3.03, -0.01, -0.12], [0.15, 3.06, 0.16], [-0.12, 0.04, 3.41]]}, {"site": "Ti1", "mean": 6.25, "tensor": [[6.13, -0.11, 1.22], [0.35, 6.98, 0.27], [0.92, 0.34, 5.64]]}, {"site": "Ti2", "mean": 6.23, "tensor": [[6.49, 1.31, -0.53], [0.29, 5.65, 0.2], [0.13, 0.42, 6.55]]}, {"site": "Ti3", "mean": 5.93, "tensor": [[6.0, 0.12, 1.25], [0.39, 6.26, 0.28], [0.58, 0.25, 5.53]]}, {"site": "Ti4", "mean": 5.92, "tensor": [[5.35, 0.63, -0.09], [0.88, 5.67, 0.09], [0.42, 0.37, 6.76]]}, {"site": "O1", "mean": -2.27, "tensor": [[-2.21, 0.34, -0.53], [0.29, -2.53, 0.25], [-0.41, 0.2, -2.08]]}, {"site": "O2", "mean": -2.83, "tensor": [[-3.33, -1.32, 1.02], [-1.07, -1.79, -0.08], [0.96, 0.13, -3.37]]}, {"site": "O3", "mean": -3.08, "tensor": [[-3.05, 0.76, -1.13], [0.94, -3.9, 0.06], [-1.31, -0.05, -2.3]]}, {"site": "O4", "mean": -3.19, "tensor": [[-3.22, -1.11, 0.88], [-1.48, -2.53, -0.07], [0.81, -0.34, -3.83]]}, {"site": "O5", "mean": -2.68, "tensor": [[-2.06, 0.54, -0.54], [0.47, -3.39, -0.68], [-0.58, -0.47, -2.6]]}, {"site": "O6", "mean": -2.42, "tensor": [[-1.69, 0.05, -0.23], [0.06, -2.98, -0.44], [-0.15, -0.28, -2.58]]}, {"site": "O7", "mean": -2.77, "tensor": [[-2.45, -1.07, 0.26], [-1.15, -2.29, -0.29], [0.39, -0.29, -3.56]]}, {"site": "O8", "mean": -3.11, "tensor": [[-3.07, 0.5, -1.33], [0.63, -3.92, -0.18], [-1.39, -0.29, -2.33]]}, {"site": "O9", "mean": -3.08, "tensor": [[-2.97, -1.0, 0.85], [-1.12, -2.4, -0.41], [0.8, -0.37, -3.86]]}, {"site": "O10", "mean": -3.03, "tensor": [[-3.37, 1.11, -1.22], [1.12, -3.71, 0.2], [-1.1, -0.23, -2.01]]}, {"site": "O11", "mean": -2.3, "tensor": [[-2.89, -0.82, 0.24], [-0.73, -1.46, 0.53], [0.11, 0.61, -2.56]]}], "infrared_active_frequencies_cm-1": [110, 120, 153, 162, 192, 203, 220, 225, 242, 252, 267, 277, 289, 301, 313, 317, 321, 331, 347, 354, 361, 374, 380, 389, 396, 411, 423, 435, 450, 452, 472, 479, 479, 492, 495, 502, 515, 520, 539, 546, 561, 598, 636, 670, 685, 710, 739, 770], "permittivity_that_each_adds": [5.72, 4.96, 1.07, 0.87, 0.61, 0.75, 9.46, 2.6, 3.49, 0.08, 1.75, 0.29, 0.61, 1.02, 2.52, 0.1, 0.18, 1.24, 0.21, 0.36, 0.29, 0.1, 0.29, 0.34, 0.37, 0.23, 0.03, 0.01, 0.32, 0.12, 0.6, 0.19, 0.34, 0.11, 0.02, 0.19, 0.22, 0.23, 0.1, 0.2, 0.06, 0.02, 0.12, 0.01, 0.04, 0.01, 0.01, 0.02], "other_optical_frequencies_cm-1": [107, 117, 140, 157, 161, 177, 180, 192, 207, 224, 235, 244, 269, 278, 287, 294, 312, 320, 332, 338, 354, 355, 375, 388, 397, 404, 418, 425, 433, 438, 454, 460, 471, 475, 484, 492, 499, 506, 518, 531, 539, 542, 553, 565, 591, 599, 647, 687, 725, 768, 802], "highest_polar_longitudinal_frequency_cm-1": 827}, "structure": {"cell": {"a": 5.466, "b": 7.159, "c": 9.603, "alpha": 89.98, "beta": 99.09, "gamma": 108.68}, "sites": [["Cr", "2i", 0.1639, 0.1921, 0.4437], ["Cr", "2i", 0.1759, 0.6911, 0.4462], ["Ti", "2i", 0.2249, 0.6432, 0.0909], ["Ti", "2i", 0.227, 0.1405, 0.0919], ["Ti", "2i", 0.313, 0.0638, 0.7415], ["Ti", "2i", 0.3178, 0.5673, 0.7296], ["O", "2i", 0.0102, 0.4055, 0.3883], ["O", "2i", 0.0523, 0.0726, 0.2529], ["O", "2i", 0.0983, 0.8613, 0.0262], ["O", "2i", 0.1233, 0.5177, 0.895], ["O", "2i", 0.1835, 0.2964, 0.6465], ["O", "2i", 0.2176, 0.9582, 0.5371], ["O", "2i", 0.3382, 0.7597, 0.2795], ["O", "2i", 0.3624, 0.4192, 0.1522], ["O", "2i", 0.4091, 0.1993, 0.9222], ["O", "2i", 0.4379, 0.8563, 0.7999], ["O", "2i", 0.4756, 0.6665, 0.571]], "relaxed_in": "r²SCAN+U (U = 1 eV on Cr and 1.4 eV on Ti)", "starting_structure": "a calculated one from the Open Quantum Materials Database"}, "ground_state": {"method": "r²SCAN+U", "program": "dft", "energy_above_hull_meV_per_atom": 30, "magnetic_order": "antiferromagnetic"}, "notes_on_the_results": {"notes": ["Of the 42.5 that the ions add to the mean permittivity, 9.46 comes from the vibration at 220 cm⁻¹ (kinetic energy 66% O and 31% Ti), 5.72 from that at 110 cm⁻¹ (67% Ti, 21% Cr and 12% O) and 4.96 from that at 120 cm⁻¹ (91% Ti). The polar vibrations' mean frequency, weighted by what each adds and taken over inverse squares, is 177 cm⁻¹.", "The lowest optical vibration's kinetic energy is 97% Ti, and the highest one's 96% O.", "The structure's symmetry forbids piezoelectricity.", "For comparison, the crystal was relaxed again and calculated wholly in PBEsol, with a U of 2.8 eV on Cr. Its volume there is 1.1% smaller. Its gap on the k-mesh is then 1.38 eV. That gives a mean electronic permittivity of 7.31 and a static one of 68.5, with the lowest vibration at 91 cm⁻¹. That relaxation, and any run in PBEsol with phonons or Berry phases, count in this record's times, but not in its values."]}, "run_times": {"this_property": ["r²SCAN+U finite-difference Γ-point phonons with their ground state (68 atoms, 32 k-points, spin-polarised): 75 min on 16 vCPUs (AMD EPYC).", "r²SCAN+U single point with Berry-phase polarisation, 103 runs (68 atoms, 36 k-points, spin-polarised): 59 s to 7.5 min each on 16 vCPUs, summing to 4.5 h.", "HSE06 single point (68 atoms, 8 k-points, spin-polarised): 90 s on 16 vCPUs (AMD EPYC).", "HSE06 DFPT permittivity and Born charges with their ground state (68 atoms, 8 k-points, further k-points of its own for the field's response, spin-polarised): 45 min on 32 vCPUs (Intel Xeon).", "PBEsol+U single point, 2 runs (68 atoms, spin-polarised): 13 s (18 k-points) and 93 s (72 k-points) on 16 vCPUs.", "PBEsol+U relaxation (68 atoms, 18 k-points, spin-polarised, 7 steps): 41 s on 16 vCPUs (AMD EPYC).", "PBEsol+U single point with band energies, 2 runs (68 atoms, 72 k-points, spin-polarised): 81 s (bands at 76 k-points) and 97 s (bands at 29 k-points) on 16 vCPUs.", "PBEsol+U DFPT Γ-point phonons, permittivity and Born charges with their ground state (68 atoms, 45 k-points, further k-points of its own for the field's response, spin-polarised): 36 min on 16 vCPUs (AMD EPYC).", "Together these used 127 vCPU-hours."]}}